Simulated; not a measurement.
{"formula": "MgAg14Ga", "space_group": "Amm2", "property": "Bader charges", "method": {"name": "r²SCAN, with Bader's analysis of the density", "program": "our DFT code", "known_error": "In our tests on over 100 crystals, our DFT code's and VASP's mean charges of an element differed by 0.01 e in the median, and by about 0.3 e at most, in perchlorates, where our DFT code's match a calculation with all the electrons."}, "notes": ["Sites are numbered by element in the order of the structure's list, and are given only where an element's atoms differ by 0.05 e or more.", "A Bader charge is not an oxidation state: in a salt it's usually smaller, and in an alloy it also counts how the atoms share the space.", "Our own script averages the atoms' charges, and gives any maximum of the density on a bond between two like atoms of a non-metal or metalloid to those atoms.", "Electrons between the atoms, as in an electride, count as an atom's unless the density has a maximum there."], "values": {"mean_charges_e": {"Mg": 1.57, "Ag": -0.11, "Ga": -0.04}, "charges_of_unlike_sites_e": {"Ag1": -0.01, "Ag2": -0.02, "Ag3": -0.01, "Ag4": -0.12, "Ag5": -0.3, "Ag6": -0.01, "Ag7": -0.16}, "mean_basin_volumes_Å3": {"Mg": 6.1, "Ag": 18.0, "Ga": 17.8}}, "structure": {"cell": {"a": 9.468, "b": 5.85, "c": 9.974}, "sites": [["Mg", "2a", 0, 0, 0], ["Ag", "2b", 0.5, 0, 0.1615], ["Ag", "2b", 0.5, 0, 0.6607], ["Ag", "4c", 0.2481, 0, 0.3307], ["Ag", "4c", 0.2519, 0, 0.8304], ["Ag", "4d", 0, 0.2488, 0.7507], ["Ag", "4e", 0.5, 0.249, 0.4118], ["Ag", "8f", 0.2478, 0.2501, 0.0797], ["Ga", "2a", 0, 0, 0.5031]], "relaxed_in": "r²SCAN", "starting_structure": "a calculated one from the Alexandria database"}, "ground_state": {"method": "r²SCAN", "program": "our DFT code", "energy_above_hull_meV_per_atom": 13, "magnetic_order": "none"}, "run_times": {"this_property": ["Our DFT code, r²SCAN single point with Bader charges (16 atoms, 864 k-points): 50 s on 16 vCPUs (AMD EPYC)."]}}